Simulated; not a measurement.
{"formula": "Cs3KCd2Cl8", "space_group": "P-3m1", "property": "effective masses", "method": {"name": "r²SCAN+rVV10 without spin–orbit coupling or phonons, as the bare bands' conductivity masses, averaged over each edge's carriers at 300 K", "program": "The DFT code and BoltzTraP2 26.3.1", "known_error": "We have no test on bands as narrow as its holes', whose masses depend strongly on the functional, and whose real carriers often hop as small polarons, while in our tests the electrons' masses of 12 semiconductors were 8% off HSE06's."}, "notes": ["A carrier's mass is the harmonic mean over directions.", "The distance to the next band is the least at one k-point, among the states within 0.1 eV of the edge.", "Spin–orbit coupling splits a degenerate valence top, and can make the holes' density-of-states mass lighter.", "The remaining notes are on the crystal's structure and ground state.", "The gap of a halide in r²SCAN+rVV10 is typically 25 to 35% too narrow, by our tests."], "values": {"electron_mass_mₑ": 0.5, "electron_masses_by_direction_mₑ": {"in the ab plane": 0.51, "along c": 0.48}, "electron_density_of_states_mass_mₑ": 0.49, "effective_density_of_conduction_states_at_300_K_per_cm3": 8.6e+18, "conduction_bottom_at": "Γ", "distance_to_the_next_conduction_band_eV": 0.93, "hole_mass_mₑ": 3.8, "hole_masses_by_direction_mₑ": {"in the ab plane": 2.8, "along c": 13}, "hole_density_of_states_mass_mₑ": 5.7, "effective_density_of_valence_states_at_300_K_per_cm3": 3.4e+20, "valence_top_at": "Γ", "distance_to_the_next_valence_band_eV": 0.0}, "structure": {"cell": {"a": 7.556, "c": 9.859}, "sites": [["Cs", "1a", 0, 0, 0], ["Cs", "2d", "1/3", "2/3", 0.3918], ["K", "1b", 0, 0, 0.5], ["Cd", "2d", "1/3", "2/3", 0.8172], ["Cl", "2d", "1/3", "2/3", 0.0601], ["Cl", "6i", 0.1667, 0.8333, 0.6981]], "relaxed_in": "r²SCAN+rVV10", "starting_structure": "a calculated one from the Alexandria database"}, "ground_state": {"method": "r²SCAN+rVV10", "program": "dft", "energy_above_hull_meV_per_atom": 79, "magnetic_order": "none"}, "notes_on_the_results": {"notes": ["Two bands meet at the valence top, to within 5 meV."]}, "run_times": {"this_property": ["r²SCAN+rVV10 single point with band energies, 5 runs (14 atoms, 18 k-points): from 6 s (bands at 24 k-points) to 43 s (bands at 320 k-points) on 16 vCPUs (Intel Xeon), summing to 1.8 min.", "BoltzTraP2, band interpolation and Boltzmann transport (14 atoms, 12 bands, 224 irreducible k-points): 5 s on 4 vCPUs (AMD EPYC).", "Together these used 30 vCPU-minutes."]}}